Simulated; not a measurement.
{"formula": "Ca3YNi8", "space_group": "R3m", "property": "plasma frequency and Fermi velocity", "method": {"name": "r²SCAN", "program": "The DFT code and BoltzTraP2 26.3.1", "known_error": "In our tests on 28 metals, its plasma frequencies missed the measured ones by 13% in the median and were mostly too high, most of all in the magnets Fe and FeSn, at 1.7 and 2.6 times the measured."}, "notes": ["BoltzTraP2 interpolated the bands from 290 irreducible k-points. The sums over the Fermi surface are at 300 K, without spin–orbit coupling. The plasma frequency is Drude's, unscreened. All electrons are taken to have one mean free path λ, which isn't calculated. Correlations that make electrons heavier are left out.", "These are the figures of the magnetic order that is given, and can change much with that order."], "caution": "The crystal's structure or ground state is in some doubt; see the notes after the results.", "structure": {"cell": {"a": 5.035, "c": 24.662}, "sites": [["Ca", "3a", 0, 0, 0], ["Ca", "3a", 0, 0, 0.1237], ["Ca", "3a", 0, 0, 0.4955], ["Y", "3a", 0, 0, 0.6219], ["Ni", "3a", 0, 0, 0.3102], ["Ni", "3a", 0, 0, 0.8102], ["Ni", "9b", 0.1652, 0.8348, 0.8947], ["Ni", "9b", 0.1681, 0.8319, 0.3924]], "relaxed_in": "r²SCAN", "starting_structure": "a calculated one from the Alexandria database"}, "values": {"plasma_frequency_eV": 3.15, "rms_fermi_velocity_1e5_m_per_s": 2.45, "resistivity_times_mean_free_path_1e-16_ohm_m2": 13.6, "lowest_plasma_frequency_eV": 3.14, "highest_plasma_frequency_eV": 3.15, "resistivity_times_mean_free_path_along_best_axis_1e-16_ohm_m2": 13.4, "resistivity_times_mean_free_path_along_worst_axis_1e-16_ohm_m2": 13.7, "spin_polarisation_of_current_percent": 8}, "ground_state": {"method": "r²SCAN", "program": "dft", "energy_above_hull_meV_per_atom": 22, "magnetic_order": "ferromagnetic", "kind_of_order_is_decided_in_this_method": false}, "notes_on_the_results": {"notes": ["The plasma frequency is 3.15 eV in the ab plane and 3.14 along c, with a root mean square of 3.15.", "The resistivity times λ is 13.7 × 10⁻¹⁶ Ω m² in the ab plane and 13.4 along c, with a harmonic mean of 13.6.", "The mean plasma frequency is 2.32 eV for the majority spin and 2.13 eV for the minority spin, which add in squares. In these sums the two spins have 0.30 and 0.65 states per eV and atom, with root-mean-square velocities of 3.21 and 2.01 × 10⁵ m/s. With one relaxation time, the current's spin polarisation is 8%, in favour of the majority spin.", "The remaining notes are on the crystal's structure and ground state.", "The magnetic order is undecided, since the lowest states are too close to rank with confidence. DFT often gives a metal weak moments that the real one lacks, so this one's may not be real."]}, "run_times": {"this_property": ["r²SCAN single point with band energies, 5 runs (12 atoms, 500 k-points, spin-polarised): from 27 s (bands at 58 k-points) to 82 s (bands at 320 k-points) on 16 vCPUs (AMD EPYC), summing to 4.7 min.", "BoltzTraP2, band interpolation and Boltzmann transport, 3 runs (12 atoms, 18 bands): from 5 s (58 irreducible k-points) to 6 s (290 irreducible k-points) on 4 vCPUs (AMD EPYC), summing to 17 s.", "Together these used 76 vCPU-minutes."]}}